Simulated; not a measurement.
{"formula": "Co2MnIn", "space_group": "P4/mmm", "property": "magnetic ground state among collinear orders", "method": {"name": "r²SCAN", "program": "dft", "known_error": "On metals of V to Ni other than oxides and halides in our tests, it told rightly whether a magnet has a net moment or is an antiferromagnet in 82 of 96, made strong magnets' net moments 14% too large on average, and gave moments to 13 of 22 that have no magnetic order. Its competing phases and elements may have used any of our builds. Put on one zero, their energies agreed within 0.13 meV per atom in nine of ten, but about one magnetic run in fifty ended in another state."}, "notes": ["The moments are spins alone, and a site's is that within a sphere whose radius is about 0.4 of its atom's shortest bond.", "r²SCAN puts the magnetic metals Cr, Fe and Co too low in energy beside many of their compounds, so one that has been made can seem unstable, most of all where that element is among its competing phases.", "Plain r²SCAN's moments in the antiferromagnetic metals that we tested were about right where the measured ones are large, but 1 to 2 μB too high where those are about 2 μB or less. Plain r²SCAN also gives moments, small or large, to many metals that have no magnetic order."], "caution": "Some of these results are doubtful; see the notes after them.", "values": {"magnetic_order": "antiferromagnetic", "kind_of_order_is_decided_in_this_method": true, "net_moment_μB_per_formula_unit": 0.0, "site_moments_μB": {"Co": [1.29, -1.29], "Mn": [3.35, -3.35]}, "list_of_orders": [{"order": "the ground state's order (spins opposed in none of the Co–Mn pairs at 2.51 Å, none of the Co–Co pairs at 2.72 Å and all at 3.32 Å)", "energy_meV_per_magnetic_atom": -8.0}, {"order": "parallel spins", "energy_meV_per_magnetic_atom": 0}, {"order": "parallel spins on Co and Mn with the smaller Co opposed", "energy_meV_per_magnetic_atom": 57}]}, "structure": {"cell": {"a": 3.019, "c": 5.917}, "sites": [["Co", "2g", 0, 0, 0.2292], ["Mn", "1c", 0.5, 0.5, 0], ["In", "1d", 0.5, 0.5, 0.5]], "relaxed_in": "r²SCAN", "starting_structure": "a calculated one from the Alexandria database"}, "ground_state": {"method": "r²SCAN", "program": "dft", "energy_above_hull_meV_per_atom": 146}, "notes_on_the_results": {"notes": ["By their coarse meshes of k-points, the list's energies can be several meV off.", "Spins are parallel out to 3.02 Å, and opposed in all of the Co–Co pairs at 3.21 Å and in none at 4.06 Å. The spins form (001) layers 1.4 to 3.2 Å apart, three up and three down.", "This is the lowest state found from 13 collinear starts. The list's distances and energies, per Co or Mn atom, are from rougher runs with fewer k-points, on the structure relaxed from parallel spins. With the two compared states relaxed and with the full k-points, this state lies 15.1 meV per Co or Mn atom below parallel spins. The list leaves out further states, from +80 up."]}}